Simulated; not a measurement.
{"formula": "Mg6AgGa5", "space_group": "Cmmm", "property": "optical response and colour of a metal", "method": {"name": "r²SCAN", "program": "dft", "known_error": "In our tests on 21 metals, its reflectance near 633 nm missed the measured one by 4 percentage points in the median, but by 19 to 28 in copper, TiN and AuAl₂, and in an earlier test by 38 in VN."}, "notes": ["The spectrum is that of independent particles, without local fields or spin–orbit coupling. The free electrons' damping isn't calculated, but taken as 0.1 eV. The transitions between bands are smeared by 0.1 eV, and their lifetimes, which would smooth peaks and dips, are left out.", "A reflectance is a flat surface's at normal incidence, and the colour is that of its mirror reflection in daylight. They and ε are means over polarisations. The film is free-standing and has that mean ε, and the sunlight is AM1.5G. The sphere is far smaller than the wavelength, and a value for a range is a mean over photon energy. The dip is the lowest clear local minimum from 390 to 750 nm, and its place is only rough.", "The lowest plasmon is taken as the first energy at which ε₁ rises through zero with an ε₂ under 2, or under 5 if that zero is sharp. The strongest peak of energy loss can lie far higher. Over 8 eV ε₁ often grazes zero, so the plasmon can be many eV wide, and another zero could have counted. Its energy hasn't been tested against measurement."], "structure": {"cell": {"a": 4.263, "b": 12.824, "c": 8.061}, "sites": [["Mg", "4k", 0, 0, 0.2511], ["Mg", "8n", 0, 0.3328, 0.2449], ["Ag", "2b", 0.5, 0, 0], ["Ga", "2c", 0.5, 0, 0.5], ["Ga", "4i", 0, 0.1632, 0], ["Ga", "4j", 0, 0.1695, 0.5]], "relaxed_in": "r²SCAN", "starting_structure": "a calculated one from the Alexandria database"}, "values": {"unscreened_plasma_energy_of_free_electrons_eV": 7.94, "least_unscreened_plasma_energy_over_polarisations_eV": 7.71, "polarisation_of_plasmon_and_onset": "none, as they are those of the mean ε", "lowest_plasmon_eV": 12.88, "interband_onset_eV": null, "reflectance_percent": {"450 nm": 76, "550 nm": 73, "633 nm": 70, "650 nm": 74}, "permittivity_at_633_nm": {"ε1": -16, "ε2": 12}, "dip_in_reflectance": {"wavelength_nm": 620, "reflectance_percent": 69}, "interband_ε2": {"0.5 eV": 101, "0.75 eV": 48, "1 eV": 37, "1.25 eV": 35, "1.5 eV": 18, "2 eV": 12, "3 eV": 10, "5 eV": 2.3}, "plasmonic_quality_−ε1/ε2_at_633_nm": 1.4, "colour_CIELAB": {"L*": 88, "a*": 0, "b*": -3, "C*": 3}, "sunlight_absorbed_by_an_opaque_piece_percent": 17, "daylight_through_a_10_nm_film_percent": 19, "width_of_hyperbolic_range_eV": 0.0, "absorption_of_a_small_sphere_in_water_um2_per_um3": {"400 to 700 nm": 9.4, "700 to 1350 nm": 1.5}, "mean_interband_ε2_from_800_to_2500_nm": 43}, "ground_state": {"method": "r²SCAN", "program": "dft", "energy_above_hull_meV_per_atom": 49, "magnetic_order": "none"}, "notes_on_the_results": {"notes": ["The free electrons' plasma energy is 7.94 eV (8.3 along a, 7.7 along b and 7.8 along c). With the transitions between bands, the lowest plasmon lies at 12.88 eV, where the mean ε₁ rises through zero and ε₂, with the free electrons' part, is 0.27.", "Up to 8 eV, the mean ε₂ of the transitions between bands has a local peak of 21 at 2.3 eV. It is already over 1 at 0.3 eV, the lowest energy that is looked at, so no onset is given. A clear window, in which it stays under 1 just above the plasmon, is looked for only where the plasmon lies under 5 eV.", "At 633 nm, by axis, ε is −25 + 13i along a, −24 + 13i along b and 0.02 + 9.6i along c. Depending on the polarisation, it reflects 84% along a, 84% along b and 41% along c, a contrast of 43 points.", "Between 0.5 and 5 eV, a small sphere of it in water absorbs with its most prominent peak at 1.91 eV, where its cross-section for each volume is 11 μm² per μm³ and ε is −3.8 + 7.9i for the polarisation that absorbs most. By 5 eV that cross-section has risen further, to 95. The sphere's plasmon needs ε₁ near −3.5 and a small ε₂.", "From 1.96 eV to 2.19 eV, ε₁ is negative for one polarisation and positive for another. But to count as hyperbolic it has to be larger in size than ε₂ in both, and no such range is 0.05 eV wide. Within that stretch it comes nearest at 2.04 eV, where ε is −22 + 13i along a, −21 + 14i along b and 5.7 + 16i along c.", "The remaining notes are on the crystal's structure and ground state.", "The crystal's relaxation began in space group P2/m with 12 atoms in the primitive cell, and ended within 0.03 Å of the higher symmetry of space group Cmmm."]}, "run_times": {"this_property": ["r²SCAN single point with independent-particle optics (12 atoms, 300 k-points, 140 bands, k·p interpolation between the k-points): 3.6 min on 4 vCPUs (AMD EPYC)."]}}